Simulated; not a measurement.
{"layers_of": "acac", "formula": "C5H7O2", "series": "Only the coverage changes.", "abbreviations": {"acac": "acetylacetonate, C5H7O2"}, "face": "ScSi(010)", "about": "Part of a network of reactions for the thermal atomic layer deposition of ScSi on itself. The slab was cut from the crystal at rev-vdW-DF2's lattice (a = 3.975, b = 9.870, c = 3.658 Å), and is 7.6 Å thick, with its lowest 50% of atoms held and Sc and Si outermost. In rev-vdW-DF2 it had the lowest surface energy of 26 endings of 9 low-index faces that aren't polar, each in its smallest cell, at chemical potentials midway between those of the film's equilibria with its two neighbouring solids. In rev-vdW-DF2's tests of this slab with Cl, CO and an adatom, a finer k-mesh than the energies' moved an energy of adsorption by up to 0.01 eV (0.6%), a wider cell (where the site was the same) by 0.007 eV (0.3%), and more held layers by 0.02 eV (1.1%), where the percentages are of those energies' mean size. Its low work function can bring the program's warning of density in the vacuum, but 7.5 Å more vacuum moved the energies of HN(CH₃)₂, CH₃ and Br by at most 0.001 eV (0.1% of their binding).", "method": "Plane-wave PAW DFT in our DFT code. rev-vdW-DF2 made the structures and vibrations, from starts that learned potentials proposed, and r²SCAN+rVV10, optB88-vdW and RPBE are single points on those structures. optB88-vdW is close kin to rev-vdW-DF2, so their agreement shows little. RPBE has no dispersion, so it binds large fragments too weakly, to the slab and to each other. A star marks what is adsorbed. Energies are electronic, with no zero-point energy unless they say so. PET-MAD ran with D3 dispersion. The slab is Sc32Si32, with its lowest 32 atoms held, in a cell of 1.16 nm² by 27.5 Å, with a dipole correction. Its k-mesh is 2×2 shifted for structures and 3×3 for energies, which are extrapolated from a Gaussian smearing of 0.2 eV. Each energy had a search for lower electronic states. rev-vdW-DF2's also tested for a magnet, and the other methods have spin only where it found one. Each layer is the lowest that was found with every copy whole and touching the slab, and with no atom of the slab over about 1.8 Å from its site. It has to repeat with the cell, so an order that doesn't fit is missed. Copies may not come within bonding distance, of about 1.25 single bonds, except by metal, Si or B atoms, or as bare P. Nothing here tests a layer against breaking up, or against a compound of the film. The cell holds only a few copies, and some counts can't pack evenly in it. So where the binding jumps, and by how much, depends on the cell as well as on the ligand. ", "known_errors": ["Against 9 binding energies of H, O and small molecules on Ru, Rh and Ir, derived from measurements, the mean absolute error was 0.33 eV (29% of the mean size) in rev-vdW-DF2, 0.49 (43%) in r²SCAN+rVV10, 0.33 (29%) in optB88-vdW and 0.29 (25%) in RPBE. In rev-vdW-DF2, all of them were too strong. RPBE's error is mostly that of NH₃ and two alkanes, which it binds too weakly or not at all. In rev-vdW-DF2, 7 differences between them of over 0.2 eV (0.61 on average) were 25% off, and 100% had the right sign. So rev-vdW-DF2 missed our pass mark (0.2 eV and 25%, with differences under 50% off and 85% right in sign). Trends between faces are barely tested. No measured case had a halogen, a precursor or a large ligand, or was on Mo or a compound.", "Against the 7 densest layers seen in vacuum on Ru and Rh, the mean absolute error was 0.10 of a layer (17% of the mean size) in rev-vdW-DF2, 0.14 (23%) in r²SCAN+rVV10, 0.10 (17%) in optB88-vdW and 0.08 (14%) in RPBE. Ours end where one more molecule binds by under 30 kT, partly at assumed temperatures, and Cl's and Br's were 56% and 31% too dense in rev-vdW-DF2, though slow sticking may limit the measured ones. Against 2 measured falls of binding with coverage on Ru, the mean absolute error was 0.18 eV (41% of the mean size) in rev-vdW-DF2, 0.15 (34%) in r²SCAN+rVV10, 0.18 (40%) in optB88-vdW and 0.07 (16%) in RPBE. So rev-vdW-DF2 met our pass mark (20% in the layers, and 0.2 eV and 50% in the falls). No measured case was of a large ligand, or on Mo or a compound.", "For 42 random fragments and faces, a search twice as long from another seed differed by 0.010 eV a copy on average over 216 counts (4% of their mean change with coverage), and 0.24 at worst, where no atom of the slab had moved by over 0.8 Å. Where one had, it was 0.037 eV a copy on average over 69 counts (11% of their mean change with coverage), and 0.23 at worst.", "In 54 random cases with no spin in the narrower cells, VASP's r²SCAN+rVV10 gave the changes in a copy's mean energy with coverage within 0.011 eV of this program's on average (2.4% of their mean size), and 0.05 eV at worst."], "search": "At each count the learned potential PET-MAD began 48 to 96 relaxations, of ordered and random arrangements and of changes to the lowest. Another learned potential also ranked the lowest, with short anneals. DFT relaxed up to 5 of each count, and a lower one may exist.", "reaction": "5 CH4(g) + 2 H2O(g) → acac* + 8.5 H2(g)", "how_to_read": "A further copy's energy is the mean for those added since the row before. Structures have z from the clean slab's highest atom, and leave out H. Distances between copies leave out H.", "clean_face_in_rev-vdW-DF2": {"sides_Å": [[10.8, 0.0], [-0.9, 10.77]], "repeats_of_its_smallest_cell": 8, "work_function_eV": 2.93, "highest_atoms_Å": "Si 6.81 7.40 -2.08; Si 1.41 7.40 -2.08; Si 4.34 4.71 -2.08; Si 7.26 2.02 -2.08; Si 9.74 4.71 -2.08; Si 1.86 2.02 -2.08; Si 3.89 10.10 -2.08; Si 9.29 10.10 -2.08; Si 5.58 6.06 -0.42; Si 0.17 6.06 -0.42; Si 3.10 3.37 -0.42; Si 6.02 0.67 -0.42; Si 8.50 3.37 -0.42; Si 0.62 0.67 -0.42; Si 2.65 8.75 -0.42; Si 8.05 8.75 -0.42; Sc 8.28 6.06 0.00; Sc 2.87 6.06 0.00; Sc 5.80 3.37 0.00; Sc 8.72 0.67 0.00; Sc 0.40 3.37 0.00; Sc 3.32 0.67 0.00; Sc 5.35 8.75 0.00; Sc -0.05 8.75 0.00"}, "layers": [{"copies": 1, "per_nm²": 0.9, "each_further_copy_eV": {"rev-vdW-DF2": 2.17, "r²SCAN+rVV10": 2.74, "optB88-vdW": 1.87, "RPBE": 4.29, "range": "2.42 eV, 87% of their mean size (0.87 eV without RPBE)", "signs": "agree"}, "in_rev-vdW-DF2": {"copies_by_their_bonds": {"C to 1 Sc (×2); O to 1 Sc (×2)": 1}, "bonds_to_the_slab_Å": {"C–Sc": "2.67", "O–Sc": "2.03"}, "mean_bader_charge_e": -1.31, "work_function_eV": 3.14, "largest_move_of_a_slab_atom_Å": 0.2, "structure_Å": "C 0.81 -0.30 3.23; C 2.01 -0.88 2.53; O 2.89 0.00 2.07; C 2.21 -2.27 2.46; C 3.46 -2.94 2.19; C 4.77 -2.26 2.50; O 3.50 -4.26 2.14"}}, {"copies": 2, "per_nm²": 1.7, "each_further_copy_eV": {"rev-vdW-DF2": 2.13, "r²SCAN+rVV10": 2.64, "optB88-vdW": 1.73, "RPBE": 3.53, "range": "1.80 eV, 72% of their mean size (0.91 eV without RPBE)", "signs": "agree"}, "mean_of_all_copies_eV": {"rev-vdW-DF2": 2.15, "r²SCAN+rVV10": 2.69, "optB88-vdW": 1.8, "RPBE": 3.91}, "in_rev-vdW-DF2": {"copies_by_their_bonds": {"O to 1 Sc (×2)": 2}, "bonds_to_the_slab_Å": {"O–Sc": "2.02"}, "to_the_nearest_other_copy_Å": "3.36", "mean_bader_charge_e": -0.86, "work_function_eV": 2.69, "largest_move_of_a_slab_atom_Å": 0.17, "structure_Å": "C 7.82 7.39 3.93; C 7.33 6.16 3.22; O 7.98 5.84 2.15; C 6.23 5.44 3.73; C 5.62 4.29 3.21; C 4.44 3.68 3.92; O 6.02 3.68 2.15; C 2.42 7.39 3.93; C 1.92 6.16 3.22; O 2.57 5.84 2.15; C 0.83 5.44 3.73; C 0.22 4.29 3.21; C -0.96 3.68 3.92; O 0.61 3.68 2.15"}}, {"copies": 3, "per_nm²": 2.6, "each_further_copy_eV": {"rev-vdW-DF2": 1.85, "r²SCAN+rVV10": 2.42, "optB88-vdW": 1.44, "RPBE": 4.39, "range": "2.95 eV, 117% of their mean size (0.98 eV without RPBE)", "signs": "agree"}, "mean_of_all_copies_eV": {"rev-vdW-DF2": 2.05, "r²SCAN+rVV10": 2.6, "optB88-vdW": 1.68, "RPBE": 4.07}, "in_rev-vdW-DF2": {"copies_by_their_bonds": {"O to 1 Sc (×2)": 2, "C to 1 Sc (×2); O to 1 Sc (×2)": 1}, "bonds_to_the_slab_Å": {"C–Sc": "2.66 to 2.69", "O–Sc": "2.01 to 2.03"}, "to_the_nearest_other_copy_Å": "3.33 to 3.42", "mean_bader_charge_e": -0.97, "work_function_eV": 2.85, "largest_move_of_a_slab_atom_Å": 0.21, "structure_Å": "C 1.35 6.53 3.81; C 2.62 7.04 3.17; O 3.04 6.38 2.15; C 3.24 8.19 3.69; C 4.36 8.88 3.20; C 4.81 10.14 3.88; O 5.05 8.53 2.17; C 4.31 3.74 3.92; C 5.53 4.30 3.22; O 5.89 3.67 2.16; C 6.18 5.43 3.75; C 7.28 6.12 3.22; C 7.78 7.36 3.90; O 7.92 5.79 2.15; C 8.78 2.43 3.26; C 9.96 1.83 2.55; O 10.85 2.68 2.09; C 10.14 0.44 2.47; C 11.38 -0.26 2.19; C 12.70 0.41 2.49; O 11.40 -1.58 2.15"}}, {"copies": 4, "per_nm²": 3.4, "each_further_copy_eV": {"rev-vdW-DF2": 2.69, "r²SCAN+rVV10": 3.17, "optB88-vdW": 2.2, "RPBE": 4.69, "range": "2.49 eV, 78% of their mean size (0.97 eV without RPBE)", "signs": "agree"}, "mean_of_all_copies_eV": {"rev-vdW-DF2": 2.21, "r²SCAN+rVV10": 2.74, "optB88-vdW": 1.81, "RPBE": 4.23}, "in_rev-vdW-DF2": {"copies_by_their_bonds": {"O to 1 Sc (×2)": 4}, "bonds_to_the_slab_Å": {"O–Sc": "1.99 to 2.00"}, "to_the_nearest_other_copy_Å": "3.27", "mean_bader_charge_e": -0.89, "work_function_eV": 2.6, "largest_move_of_a_slab_atom_Å": 0.21, "structure_Å": "C 5.58 8.23 4.27; C 4.78 9.17 3.41; O 4.98 9.05 2.14; C 3.90 10.10 4.00; C 3.01 11.02 3.41; C 2.23 11.98 4.27; O 2.80 11.13 2.14; C 8.04 5.42 4.30; C 8.73 6.42 3.43; O 8.55 6.28 2.17; C 9.52 7.41 4.03; C 10.30 8.40 3.42; C 11.00 9.41 4.29; O 10.48 8.53 2.16; C 8.48 0.04 4.30; C 9.18 1.04 3.43; O 9.00 0.90 2.17; C 9.96 2.03 4.03; C 10.75 3.02 3.42; C 11.45 4.02 4.29; O 10.93 3.14 2.16; C 6.02 2.84 4.27; C 5.23 3.79 3.41; O 5.43 3.67 2.14; C 4.35 4.72 4.00; C 3.46 5.64 3.41; C 2.68 6.59 4.27; O 3.25 5.75 2.14"}}, {"copies": 5, "per_nm²": 4.3, "each_further_copy_eV": {"rev-vdW-DF2": 5.89, "r²SCAN+rVV10": 6.47, "optB88-vdW": 5.48, "RPBE": 8.38, "range": "2.90 eV, 44% of their mean size (0.99 eV without RPBE)", "signs": "agree"}, "mean_of_all_copies_eV": {"rev-vdW-DF2": 2.95, "r²SCAN+rVV10": 3.49, "optB88-vdW": 2.55, "RPBE": 5.06}, "in_rev-vdW-DF2": {"copies_by_their_bonds": {"O to 1 Sc (×2)": 2, "O to 1 Sc": 2, "O to 1 Sc; O to 2 Sc": 1}, "bonds_to_the_slab_Å": {"O–Sc": "1.97 to 2.15"}, "to_the_nearest_other_copy_Å": "2.76 to 3.22", "mean_bader_charge_e": -0.77, "work_function_eV": 3.53, "largest_move_of_a_slab_atom_Å": 0.49, "structure_Å": "C 8.32 5.13 4.86; C 8.68 5.91 3.63; O 8.24 5.53 2.48; C 9.50 7.04 3.82; C 9.97 7.81 2.77; C 10.97 8.90 2.87; O 9.59 7.59 1.54; C 0.10 2.86 4.26; C 0.74 3.90 3.41; O 0.68 3.70 2.14; C 1.34 5.02 4.00; C 2.11 6.02 3.40; C 2.60 7.17 4.23; O 2.45 6.02 2.16; C 7.10 2.03 3.04; C 8.20 1.08 3.38; O 8.85 0.59 2.36; C 8.43 0.83 4.73; C 9.46 0.06 5.36; C 9.35 -0.12 6.87; O 10.41 -0.47 4.76; C 1.97 10.99 4.56; C 3.01 10.63 3.52; O 2.73 10.82 2.28; C 4.20 10.09 4.03; C 5.21 9.37 3.38; C 6.31 8.72 4.16; O 5.21 9.15 2.11; C 3.82 2.96 3.56; C 4.78 4.05 3.25; O 5.23 4.01 2.02; C 5.22 5.02 4.12; C 5.02 5.16 5.54; C 4.38 4.07 6.40; O 5.43 6.18 6.12"}}], "denser_layers": "The search stopped once further copies bound over 3.5 eV more weakly than a lone one on PET-MAD. ", "unevenness": "In rev-vdW-DF2 these counts lie above patches of a thinner and a denser layer: 2 (0.20 eV a cell). Either the copies gather into islands, or the cell or the search missed a lower arrangement.", "whether_the_methods_agree_on_further_copies": {"margin_eV": 0.05, "on_each_member's_sign": {"agree": 5, "disagree": 0}, "on_each_pair's_order": {"agree": 7, "disagree": 2, "too_close_to_tell": 1}}, "run_times": ["a search for a fragment's layers with the learned potential PET-MAD (134 atoms): 2,078 s on 16 vCPUs (AMD EPYC).", "anneals by molecular dynamics, and relaxations with a learned potential, and not DFT, 5 runs (78 to 134 atoms): 28 to 93 s each on one shared H100.", "relaxations with a learned potential, and not DFT, 5 runs (78 to 134 atoms): 2 to 4 s each on one shared H100.", "rev-vdW-DF2 relaxation of a slab in our DFT code, 23 runs (64 to 134 atoms): 42 to 693 s each on 16 vCPUs (AMD EPYC, Intel Xeon).", "rev-vdW-DF2 single point on a slab in our DFT code, with a search for lower electronic states, 7 runs (64 to 134 atoms): 44 to 1,024 s each on 16 vCPUs (AMD EPYC, Intel Xeon).", "r²SCAN+rVV10 single point on a slab in our DFT code, with a search for lower electronic states, 6 runs (64 to 134 atoms): 151 to 309 s each on 16 vCPUs (AMD EPYC, Intel Xeon).", "optB88-vdW single point on a slab in our DFT code, with a search for lower electronic states, 6 runs (64 to 134 atoms): 57 to 112 s each on 16 vCPUs (AMD EPYC, Intel Xeon).", "RPBE single point on a slab in our DFT code, with a search for lower electronic states, 6 runs (64 to 134 atoms): 38 to 98 s each on 16 vCPUs (AMD EPYC, Intel Xeon)."]}